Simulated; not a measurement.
{"formula": "Ag3IrBr8", "space_group": "R-3m", "property": "one free layer's structure and bands, and the energy to peel it off the crystal", "method": {"name": "r²SCAN+rVV10", "program": "dft", "known_error": "Layers with moments or a Hubbard U are all but untested against measurement, and in our tests of r²SCAN+rVV10 on others its exfoliation energies lay within the wide scatter of measurements for three crystals and 35% under the one measurement for a fourth, and of gapless layers only graphene has been compared, whose work function it put 0.3 eV too low."}, "notes": ["The layer's values leave out spin–orbit coupling.", "Without a Hubbard U, r²SCAN can turn an insulating oxide or halide with moments into a metal, so the real layer may have a gap.", "The shortest contact between the crystal's layers is Br–Br.", "The layer was relaxed with about 14 Å of vacuum between its images, keeping its symmetry, and wasn't tested for distortions or unstable vibrations. Its cell is converged to about 0.3% by its stress, with any steps made between relaxations in fixed cells.", "The space group and the ground state are the bulk crystal's, as are the sizes of the errors in the later notes, though their warnings about the method hold for the layer too."], "caution": "Some of these results are doubtful; see the notes after them.", "values": {"exfoliation_energy_meV_per_Å2": 15.3, "exfoliation_energy_meV_per_atom": 70, "layer_band_gap_eV": 0.0, "layer_states_at_fermi_level_per_eV_per_atom": 0.87, "layer_work_function_eV": 6.38, "layer_magnetic_order": "ferromagnetic", "layer_net_moment_μB_per_formula_unit": 1.02, "layer_thickness_between_outermost_nuclei_Å": 2.92, "layer_strain_when_freed_percent": -0.4, "layer_spacing_in_the_crystal_Å": 5.81, "shortest_contact_between_layers_Å": 3.64}, "structure": {"free_layer": {"layer_group_in_its_standard_setting": "p-3m1", "cell": {"a": 7.951, "b": 7.951, "gamma": 120.0}, "columns": ["element", "x", "y", "height_Å", "moment_within_its_sphere_μB"], "atoms": [["Ag", 0.0, 0.5, 0.0, 0.09], ["Ag", 0.5, 0.0, 0.0, 0.09], ["Ag", 0.5, 0.5, 0.0, 0.09], ["Ir", 0.0, 0.0, 0.0, 0.15], ["Br", 0.1454, 0.2908, -1.462, 0.03], ["Br", 0.1454, 0.8546, -1.462, 0.03], ["Br", 0.7092, 0.8546, -1.462, 0.03], ["Br", 0.6667, 0.3333, -1.341, 0.12], ["Br", 0.3333, 0.6667, 1.341, 0.12], ["Br", 0.2908, 0.1454, 1.462, 0.03], ["Br", 0.8546, 0.1454, 1.462, 0.03], ["Br", 0.8546, 0.7092, 1.462, 0.03]], "relaxed_in": "r²SCAN+rVV10"}, "bulk_crystal": {"cell": {"a": 7.986, "c": 17.425}, "sites": [["Ag", "9d", 0.5, 0, 0.5], ["Ir", "3b", 0, 0, 0.5], ["Br", "6c", 0, 0, 0.2424], ["Br", "18h", 0.1451, 0.8549, 0.5834]], "relaxed_in": "r²SCAN+rVV10", "starting_structure": "a guess, made by putting other elements into another crystal's structure, and relaxing or resizing it with learned potentials"}}, "ground_state": {"method": "r²SCAN+rVV10", "program": "dft", "energy_above_hull_meV_per_atom": 1, "magnetic_order": "none"}, "notes_on_the_results": {"notes": ["Unlike the crystal, the free layer has moments, from a start with parallel spins, which alone was tried.", "The remaining notes are on the crystal's structure and ground state.", "In our runs, under 1% of the halogen-rich crystals that began from a measured structure were metals without moments. So the real crystal may distort, split its valences or take moments, and have a gap, though HSE06 seldom opened one in such a metal's own structure."]}, "run_times": {"this_property": ["r²SCAN+rVV10 single point, 9 runs (12 atoms): from 8 s (49 k-points, spin-polarised, cell with vacuum) to 50 s (588 k-points) on 16 vCPUs, summing to 3.1 min.", "r²SCAN+rVV10 single point (12 atoms, 49 k-points, cell with vacuum): 23 s on 4 vCPUs (Intel Xeon).", "r²SCAN+rVV10 relaxation in a fixed cell, 3 runs (12 atoms, 49 k-points, spin-polarised, cell with vacuum): from 15 s (3 steps) to 29 s (5 steps) on 16 vCPUs (Intel Xeon), summing to 60 s.", "r²SCAN+rVV10 single point with band energies, 3 runs (12 atoms, 49 k-points, spin-polarised, cell with vacuum): from 28 s (bands at 44 k-points) to 45 s (bands at 51 k-points) on 16 vCPUs (Intel Xeon), summing to 1.7 min.", "Together these used 94 vCPU-minutes."]}}